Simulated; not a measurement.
{"material": "amorphous TiO₂ on GaSb", "family": "amorphous insulators on silicon, germanium and other cubic channels", "design": {"channel": "GaSb", "host": "Ti", "guest": null, "share": 0.5, "nitrogen": 0}, "what": "one periodic stack of amorphous TiO₂ and GaSb(001), with two interfaces", "formula": "Ga48Ti52O116Sb40", "method": "A stack is periodic, with two abrupt interfaces on GaSb(001), and has no native oxide, interlayer, hydrogen or fixed charge. Both of the channel's faces end in Ga. The insulator has just enough extra anions to take the electrons of the faces' cut bonds. The insulator was melted and quenched between the faces by the learned potential PET-MAD, with every mass set to 25 u, under restraints that keep the channel whole, its back bonds free of anions, the anions apart and the film unpolarised. Then r²SCAN relaxed it for up to about eight steps at one k-point, with the channel's inner planes held, and lined up the two sides by the potentials at their atoms. The insulator's edges are medians over 6 cells of the glass alone, which PET-MAD quenched and r²SCAN relaxed. They are from PBE0 with 1/ε∞ of exact exchange, in one snapshot of PET-MAD's zero-point and 300 K vibrations. The channel's edges are HSE06's at r²SCAN's lattice, with the valence edge raised as spin–orbit coupling raises r²SCAN's. The code is our DFT code, but for the channel's lattice and spin–orbit shift and the glass's ε∞, which are VASP's.", "check_against_measurements": {"summary": "This method failed its check, against internal photoemission from one group on 12 channels and photoemission from seven groups on silicon. Between channels, a change in the insulator's conduction edge over the channel's valence edge was 0.68 eV off (root mean square), where 0.5 was allowed and predicting no change gives 0.70. A change of insulator was 0.69 eV off for electrons, against 0.64, and 0.87 for holes, against 0.92. Without silica, both were about twice as far off as predicting no change. Against internal photoemission, the conduction edges of insulators other than silica lay 0.5 eV too low on silicon, on average, and 0.5 eV too high on germanium. Barriers for holes were 0.7 eV too high on average, and Al₂O₃'s and HfO₂'s on silicon 0.9 to 2.3 eV too high. Nine of the alloy channels weren't compared, SiGe among them. The channel's gap, which the barrier for electrons subtracts, is unchecked, as are the density, the permittivity and the bonds.", "properties": {}}, "caveats": ["The potential feels no long-range field, and it sets where the ions near the interface end up, and so the interface's dipole. Melting eight pairs again in r²SCAN moved their mean barriers by up to 0.7 eV, and the standard errors leave that out.", "A stack has a gap if r²SCAN gives it over 0.3 eV at its one k-point. The others are averaged in, and the mean is unsound if they are the majority.", "By our own rule, a cell is partly crystallised if its cations' strongest Bragg peak is over half a perfect crystal's. Glassy ones have 0.15 to 0.4 of it, and some lie between.", "The hybrid's gaps of these glasses can miss those of real films by about 2 eV either way. Silica's is 9.9 eV against a measured 8.9 (Afanas'ev and Stesmans, 2000)."], "this_stack": {"electron_barrier_ev": 0.742, "hole_barrier_ev": 3.402, "r2scan_gap_at_one_k_point_ev": 0.831}, "mean_of_all_stacks": {"electron_barrier_ev": 0.767, "hole_barrier_ev": 3.377, "percent_with_a_gap": 100.0}, "partly_crystallised": false, "strongest_bragg_peak_of_the_cations": 0.218, "mean_atom_of_the_channel_faces": {"bonds_to_insulator_anions": 2.0, "bonds_to_insulator_cations": 0.0, "bonds_along_the_face": 0.0, "share_with_under_four_bonds": 0.125}, "largest_force_left_ev_angstrom": 0.116, "quench_ps": 14.4, "structure_from_learned_potential": {"lattice_angstrom": [[12.272, 0.0, 0.0], [0.0, 12.272, 0.0], [0.0, 0.0, 32.519]], "sites_fractional": [["Ga", 0.992, 0.9865, 0.4661], ["Ga", 0.2687, 0.3113, 0.4798], ["Ga", 0.018, 0.544, 0.4795], ["Ga", 0.2443, 0.7152, 0.4756], ["Ga", 0.4645, 0.9881, 0.4599], ["Ga", 0.7946, 0.205, 0.4801], ["Ga", 0.4925, 0.4792, 0.4773], ["Ga", 0.7958, 0.7727, 0.4623], ["Sb", 0.1226, 0.3947, 0.4287], ["Sb", 0.3645, 0.1516, 0.4265], ["Sb", 0.1404, 0.8698, 0.4274], ["Sb", 0.3824, 0.615, 0.4259], ["Sb", 0.6418, 0.3598, 0.4351], ["Sb", 0.8862, 0.118, 0.4164], ["Sb", 0.6234, 0.8717, 0.4244], ["Sb", 0.891, 0.625, 0.4188], ["Ga", 0.0084, 0.2603, 0.3777], ["Ga", 0.2537, 0.0063, 0.3794], ["Ga", 0.0122, 0.7588, 0.3762], ["Ga", 0.2499, 0.5033, 0.3778], ["Ga", 0.51, 0.2564, 0.3808], ["Ga", 0.7453, 0.9975, 0.376], ["Ga", 0.4968, 0.7474, 0.3775], ["Ga", 0.7461, 0.4924, 0.381], ["Sb", 0.125, 0.125, 0.3302], ["Sb", 0.375, 0.375, 0.3302], ["Sb", 0.125, 0.625, 0.3302], ["Sb", 0.375, 0.875, 0.3302], ["Sb", 0.625, 0.125, 0.3302], ["Sb", 0.875, 0.375, 0.3302], ["Sb", 0.625, 0.625, 0.3302], ["Sb", 0.875, 0.875, 0.3302], ["Ga", 0.0, 0.0, 0.283], ["Ga", 0.25, 0.25, 0.283], ["Ga", 0.0, 0.5, 0.283], ["Ga", 0.25, 0.75, 0.283], ["Ga", 0.5, 0.0, 0.283], ["Ga", 0.75, 0.25, 0.283], ["Ga", 0.5, 0.5, 0.283], ["Ga", 0.75, 0.75, 0.283], ["Sb", 0.125, 0.375, 0.2359], ["Sb", 0.375, 0.125, 0.2359], ["Sb", 0.125, 0.875, 0.2359], ["Sb", 0.375, 0.625, 0.2359], ["Sb", 0.625, 0.375, 0.2359], ["Sb", 0.875, 0.125, 0.2359], ["Sb", 0.625, 0.875, 0.2359], ["Sb", 0.875, 0.625, 0.2359], ["Ga", 0.0, 0.25, 0.1887], ["Ga", 0.25, 0.0, 0.1887], ["Ga", 0.0, 0.75, 0.1887], ["Ga", 0.25, 0.5, 0.1887], ["Ga", 0.5, 0.25, 0.1887], ["Ga", 0.75, 0.0, 0.1887], ["Ga", 0.5, 0.75, 0.1887], ["Ga", 0.75, 0.5, 0.1887], ["Sb", 0.125, 0.125, 0.1415], ["Sb", 0.375, 0.375, 0.1415], ["Sb", 0.125, 0.625, 0.1415], ["Sb", 0.375, 0.875, 0.1415], ["Sb", 0.625, 0.125, 0.1415], ["Sb", 0.875, 0.375, 0.1415], ["Sb", 0.625, 0.625, 0.1415], ["Sb", 0.875, 0.875, 0.1415], ["Ga", 0.9952, 0.0011, 0.0909], ["Ga", 0.2578, 0.2452, 0.092], ["Ga", 0.9988, 0.4992, 0.0959], ["Ga", 0.2425, 0.7582, 0.0923], ["Ga", 0.4979, 0.0018, 0.0941], ["Ga", 0.7456, 0.2557, 0.0919], ["Ga", 0.4947, 0.5052, 0.095], ["Ga", 0.7493, 0.7519, 0.0951], ["Sb", 0.1098, 0.3629, 0.0512], ["Sb", 0.3786, 0.1146, 0.0434], ["Sb", 0.1196, 0.8797, 0.0399], ["Sb", 0.3487, 0.611, 0.0488], ["Sb", 0.6227, 0.3908, 0.0468], ["Sb", 0.8646, 0.1244, 0.0426], ["Sb", 0.6242, 0.8749, 0.047], ["Sb", 0.8799, 0.6319, 0.0501], ["Ga", 0.035, 0.2004, 0.9975], ["Ga", 0.2028, 0.0338, 0.9888], ["Ga", 0.0155, 0.7191, 0.9957], ["Ga", 0.1887, 0.5084, 0.0001], ["Ga", 0.5073, 0.2527, 0.0007], ["Ga", 0.7446, 0.9918, 0.9935], ["Ga", 0.5056, 0.7173, 0.0162], ["Ga", 0.7756, 0.4975, 0.0021], ["O", 0.7613, 0.5637, 0.9487], ["O", 0.6748, 0.0282, 0.7605], ["O", 0.8058, 0.3291, 0.9104], ["O", 0.3021, 0.8315, 0.7781], ["O", 0.8856, 0.6348, 0.7891], ["Ti", 0.8961, 0.2845, 0.7723], ["Ti", 0.699, 0.0451, 0.8982], ["O", 0.5605, 0.6333, 0.9765], ["O", 0.0245, 0.0572, 0.515], ["Ti", 0.1207, 0.7199, 0.5552], ["Ti", 0.0955, 0.596, 0.6938], ["Ti", 0.2373, 0.2913, 0.6586], ["O", 0.84, 0.9006, 0.9662], ["O", 0.4132, 0.0562, 0.8046], ["O", 0.9727, 0.4961, 0.9105], ["O", 0.8842, 0.8589, 0.6796], ["O", 0.4234, 0.8381, 0.8451], ["Ti", 0.3961, 0.6525, 0.6884], ["Ti", 0.1886, 0.3064, 0.8464], ["O", 0.2969, 0.7694, 0.6979], ["Ti", 0.0098, 0.9511, 0.7568], ["Ti", 0.2575, 0.0711, 0.8877], ["O", 0.9161, 0.2564, 0.5078], ["Ti", 0.2665, 0.289, 0.9502], ["O", 0.9059, 0.0958, 0.6484], ["O", 0.09, 0.0845, 0.8762], ["O", 0.1015, 0.9613, 0.7037], ["O", 0.2857, 0.6443, 0.8312], ["Ti", 0.6337, 0.6914, 0.5347], ["O", 0.0895, 0.2353, 0.6703], ["O", 0.7724, 0.2516, 0.7308], ["Ti", 0.757, 0.3188, 0.6788], ["O", 0.2337, 0.2417, 0.8967], ["Ti", 0.1029, 0.2952, 0.7397], ["O", 0.9781, 0.8008, 0.7513], ["Ti", 0.0355, 0.2106, 0.5349], ["Ti", 0.3708, 0.4171, 0.7202], ["O", 0.4224, 0.5802, 0.9073], ["O", 0.9565, 0.9529, 0.8112], ["O", 0.8686, 0.8982, 0.4825], ["O", 0.8074, 0.6703, 0.661], ["Ti", 0.2139, 0.051, 0.6949], ["O", 0.2403, 0.1851, 0.8202], ["O", 0.8708, 0.3093, 0.6442], ["Ti", 0.0198, 0.6901, 0.7905], ["O", 0.364, 0.9336, 0.4947], ["O", 0.7587, 0.4625, 0.6847], ["O", 0.1228, 0.878, 0.5429], ["O", 0.1538, 0.3799, 0.7864], ["O", 0.3181, 0.0003, 0.7309], ["O", 0.0215, 0.2119, 0.7768], ["O", 0.2331, 0.9413, 0.8555], ["O", 0.3902, 0.3015, 0.6746], ["O", 0.1273, 0.5574, 0.5725], ["Ti", 0.2664, 0.0781, 0.7816], ["O", 0.0469, 0.3379, 0.8608], ["O", 0.0789, 0.7304, 0.6787], ["O", 0.2021, 0.738, 0.6073], ["O", 0.4574, 0.3563, 0.7579], ["O", 0.4805, 0.9143, 0.6873], ["O", 0.8411, 0.7244, 0.8774], ["O", 0.8852, 0.3991, 0.9867], ["Ti", 0.7758, 0.9536, 0.5252], ["O", 0.0161, 0.3213, 0.5829], ["O", 0.1931, 0.1942, 0.9873], ["O", 0.2086, 0.1646, 0.7361], ["O", 0.7398, 0.8924, 0.8878], ["Ti", 0.5861, 0.9939, 0.714], ["O", 0.5302, 0.1315, 0.7085], ["O", 0.6747, 0.8491, 0.5234], ["O", 0.5961, 0.439, 0.9152], ["O", 0.6758, 0.4278, 0.7954], ["O", 0.8965, 0.4157, 0.8025], ["O", 0.9768, 0.3561, 0.7269], ["Ti", 0.282, 0.9146, 0.5401], ["O", 0.5201, 0.8917, 0.7612], ["Ti", 0.008, 0.4679, 0.5869], ["Ti", 0.3884, 0.8584, 0.7265], ["O", 0.2433, 0.5786, 0.6707], ["O", 0.0459, 0.0495, 0.9701], ["Ti", 0.9741, 0.4628, 0.8492], ["Ti", 0.6082, 0.7508, 0.7669], ["O", 0.3092, 0.5208, 0.7572], ["O", 0.4433, 0.7081, 0.6411], ["O", 0.4477, 0.5107, 0.691], ["O", 0.2644, 0.1406, 0.648], ["O", 0.6276, 0.1916, 0.8868], ["O", 0.9918, 0.9188, 0.8975], ["Ti", 0.0706, 0.9392, 0.8441], ["O", 0.2142, 0.422, 0.9548], ["O", 0.7346, 0.0877, 0.5084], ["O", 0.2178, 0.3742, 0.7065], ["O", 0.5905, 0.0237, 0.8525], ["O", 0.6365, 0.8419, 0.8154], ["Ti", 0.0186, 0.9772, 0.5707], ["O", 0.6997, 0.9997, 0.6782], ["O", 0.3815, 0.3935, 0.4966], ["O", 0.3993, 0.1073, 0.8831], ["Ti", 0.8731, 0.8468, 0.9174], ["O", 0.4656, 0.3112, 0.8504], ["Ti", 0.2038, 0.5225, 0.7938], ["Ti", 0.9907, 0.079, 0.9181], ["Ti", 0.8556, 0.6285, 0.554], ["O", 0.4648, 0.1135, 0.6201], ["O", 0.6751, 0.6517, 0.8074], ["O", 0.2769, 0.7505, 0.5312], ["Ti", 0.2324, 0.5375, 0.6149], ["O", 0.5737, 0.5813, 0.5051], ["Ti", 0.5633, 0.5813, 0.9252], ["Ti", 0.6971, 0.1661, 0.7722], ["O", 0.4072, 0.2942, 0.9617], ["O", 0.116, 0.6109, 0.7551], ["O", 0.7222, 0.7623, 0.734], ["O", 0.2323, 0.3861, 0.6173], ["O", 0.0649, 0.5651, 0.8294], ["Ti", 0.846, 1.0, 0.6838], ["O", 0.631, 0.2769, 0.654], ["O", 0.5053, 0.7339, 0.5591], ["O", 0.2651, 0.4382, 0.8465], ["Ti", 0.8588, 0.7378, 0.7084], ["O", 0.9034, 0.0322, 0.7343], ["Ti", 0.3894, 0.7266, 0.5894], ["Ti", 0.7739, 0.5338, 0.8084], ["O", 0.6559, 0.0271, 0.9491], ["Ti", 0.8654, 0.6047, 0.9141], ["Ti", 0.9826, 0.214, 0.6323], ["O", 0.3477, 0.5773, 0.5878], ["Ti", 0.1566, 0.8364, 0.6501], ["O", 0.9364, 0.7179, 0.9444], ["O", 0.6155, 0.69, 0.8909], ["O", 0.2657, 0.9448, 0.6527], ["O", 0.9491, 0.5132, 0.5299], ["O", 0.2662, 0.0514, 0.5653], ["O", 0.0397, 0.5124, 0.6461], ["Ti", 0.8696, 0.5407, 0.6609], ["O", 0.8105, 0.1926, 0.8045], ["O", 0.5801, 0.219, 0.7996], ["Ti", 0.3746, 0.5415, 0.8568], ["O", 0.718, 0.6469, 0.5763], ["O", 0.8732, 0.5224, 0.6007], ["O", 0.8237, 0.5266, 0.8611], ["O", 0.9404, 0.5961, 0.7086], ["O", 0.636, 0.2507, 0.9699], ["Ti", 0.6602, 0.3073, 0.921], ["Ti", 0.3402, 0.0327, 0.6129], ["O", 0.3686, 0.8889, 0.5856], ["Ti", 0.5033, 0.206, 0.662], ["O", 0.9721, 0.7205, 0.5629], ["O", 0.001, 0.2341, 0.9415], ["O", 0.1399, 0.9981, 0.7874], ["O", 0.8749, 0.9504, 0.5676], ["O", 0.1019, 0.7906, 0.8261], ["Ti", 0.5026, 0.1667, 0.8503], ["Ti", 0.9266, 0.3631, 0.9368], ["O", 0.2584, 0.0168, 0.9372], ["O", 0.4827, 0.5152, 0.823], ["O", 0.787, 0.6747, 0.5059], ["O", 0.4837, 0.7096, 0.7326], ["Ti", 0.7001, 0.7619, 0.857], ["O", 0.1141, 0.6548, 0.4975], ["O", 0.036, 0.1237, 0.5865], ["Ti", 0.5054, 0.9378, 0.819], ["O", 0.1204, 0.6258, 0.9814], ["Ti", 0.2807, 0.8035, 0.8286], ["Ti", 0.5343, 0.3763, 0.8049], ["O", 0.0623, 0.9096, 0.6193], ["O", 0.1623, 0.2567, 0.5145], ["O", 0.8444, 0.0843, 0.9056]]}, "structure_after_r2scan": {"lattice_angstrom": [[12.272, 0.0, 0.0], [0.0, 12.272, 0.0], [0.0, 0.0, 32.519]], "sites_fractional": [["Ga", 0.9912, 0.9849, 0.4646], ["Ga", 0.2731, 0.3081, 0.4793], ["Ga", 0.0195, 0.5427, 0.478], ["Ga", 0.245, 0.7136, 0.4749], ["Ga", 0.4683, 0.9877, 0.4601], ["Ga", 0.7942, 0.2071, 0.4788], ["Ga", 0.4947, 0.4773, 0.4773], ["Ga", 0.7934, 0.7748, 0.4607], ["Sb", 0.1261, 0.3938, 0.4295], ["Sb", 0.3674, 0.1504, 0.4269], ["Sb", 0.141, 0.8677, 0.4278], ["Sb", 0.3834, 0.6123, 0.4262], ["Sb", 0.6441, 0.3588, 0.4359], ["Sb", 0.8874, 0.1185, 0.4159], ["Sb", 0.6229, 0.8708, 0.4239], ["Sb", 0.891, 0.6255, 0.4192], ["Ga", 0.0102, 0.2618, 0.3777], ["Ga", 0.2542, 0.0057, 0.3794], ["Ga", 0.0124, 0.7582, 0.3758], ["Ga", 0.2497, 0.5032, 0.3773], ["Ga", 0.5115, 0.2566, 0.3804], ["Ga", 0.7457, 0.998, 0.3757], ["Ga", 0.4955, 0.7461, 0.3772], ["Ga", 0.7464, 0.492, 0.3808], ["Sb", 0.125, 0.125, 0.3302], ["Sb", 0.375, 0.375, 0.3302], ["Sb", 0.125, 0.625, 0.3302], ["Sb", 0.375, 0.875, 0.3302], ["Sb", 0.625, 0.125, 0.3302], ["Sb", 0.875, 0.375, 0.3302], ["Sb", 0.625, 0.625, 0.3302], ["Sb", 0.875, 0.875, 0.3302], ["Ga", 0.0, 0.0, 0.283], ["Ga", 0.25, 0.25, 0.283], ["Ga", 0.0, 0.5, 0.283], ["Ga", 0.25, 0.75, 0.283], ["Ga", 0.5, 0.0, 0.283], ["Ga", 0.75, 0.25, 0.283], ["Ga", 0.5, 0.5, 0.283], ["Ga", 0.75, 0.75, 0.283], ["Sb", 0.125, 0.375, 0.2359], ["Sb", 0.375, 0.125, 0.2359], ["Sb", 0.125, 0.875, 0.2359], ["Sb", 0.375, 0.625, 0.2359], ["Sb", 0.625, 0.375, 0.2359], ["Sb", 0.875, 0.125, 0.2359], ["Sb", 0.625, 0.875, 0.2359], ["Sb", 0.875, 0.625, 0.2359], ["Ga", 0.0, 0.25, 0.1887], ["Ga", 0.25, 0.0, 0.1887], ["Ga", 0.0, 0.75, 0.1887], ["Ga", 0.25, 0.5, 0.1887], ["Ga", 0.5, 0.25, 0.1887], ["Ga", 0.75, 0.0, 0.1887], ["Ga", 0.5, 0.75, 0.1887], ["Ga", 0.75, 0.5, 0.1887], ["Sb", 0.125, 0.125, 0.1415], ["Sb", 0.375, 0.375, 0.1415], ["Sb", 0.125, 0.625, 0.1415], ["Sb", 0.375, 0.875, 0.1415], ["Sb", 0.625, 0.125, 0.1415], ["Sb", 0.875, 0.375, 0.1415], ["Sb", 0.625, 0.625, 0.1415], ["Sb", 0.875, 0.875, 0.1415], ["Ga", 0.9944, 0.9995, 0.091], ["Ga", 0.2557, 0.2456, 0.0925], ["Ga", 0.9981, 0.4992, 0.0958], ["Ga", 0.2433, 0.7569, 0.0921], ["Ga", 0.4972, 0.0008, 0.0945], ["Ga", 0.7465, 0.2539, 0.0918], ["Ga", 0.4948, 0.5052, 0.0951], ["Ga", 0.7496, 0.751, 0.0952], ["Sb", 0.107, 0.3601, 0.0506], ["Sb", 0.3708, 0.1088, 0.0441], ["Sb", 0.1147, 0.8744, 0.0396], ["Sb", 0.347, 0.6069, 0.0478], ["Sb", 0.6182, 0.3854, 0.0465], ["Sb", 0.8614, 0.118, 0.0416], ["Sb", 0.6213, 0.8704, 0.0473], ["Sb", 0.8761, 0.6272, 0.0492], ["Ga", 0.0267, 0.1982, 0.9972], ["Ga", 0.1955, 0.0295, 0.9894], ["Ga", 0.0151, 0.7104, 0.996], ["Ga", 0.1901, 0.5029, 0.9998], ["Ga", 0.4985, 0.2455, 0.0033], ["Ga", 0.7439, 0.9779, 0.9938], ["Ga", 0.507, 0.7103, 0.0162], ["Ga", 0.7711, 0.4889, 0.0029], ["O", 0.7676, 0.5473, 0.9479], ["O", 0.6814, 0.0171, 0.7613], ["O", 0.7868, 0.314, 0.9124], ["O", 0.3176, 0.8342, 0.7811], ["O", 0.8889, 0.6243, 0.7907], ["Ti", 0.8949, 0.2758, 0.7684], ["Ti", 0.6931, 0.0297, 0.8985], ["O", 0.562, 0.626, 0.9759], ["O", 0.0278, 0.0558, 0.5139], ["Ti", 0.1212, 0.7181, 0.5544], ["Ti", 0.0968, 0.589, 0.6913], ["Ti", 0.2456, 0.2787, 0.6576], ["O", 0.8389, 0.8875, 0.9658], ["O", 0.4129, 0.0419, 0.8043], ["O", 0.9694, 0.4757, 0.9093], ["O", 0.8906, 0.8508, 0.6734], ["O", 0.4189, 0.824, 0.8503], ["Ti", 0.3984, 0.6423, 0.6884], ["Ti", 0.1904, 0.2942, 0.8446], ["O", 0.3022, 0.7541, 0.7035], ["Ti", 0.0081, 0.9375, 0.7552], ["Ti", 0.2515, 0.0614, 0.8873], ["O", 0.9179, 0.2555, 0.5068], ["Ti", 0.2595, 0.2808, 0.9495], ["O", 0.8961, 0.1125, 0.6495], ["O", 0.0856, 0.0732, 0.8744], ["O", 0.1026, 0.9488, 0.7016], ["O", 0.285, 0.635, 0.8281], ["Ti", 0.6358, 0.6926, 0.5337], ["O", 0.0924, 0.2337, 0.6681], ["O", 0.7762, 0.2436, 0.7265], ["Ti", 0.7615, 0.3125, 0.6755], ["O", 0.2288, 0.2319, 0.8953], ["Ti", 0.1032, 0.2854, 0.7362], ["O", 0.9793, 0.7893, 0.7491], ["Ti", 0.0375, 0.2097, 0.5333], ["Ti", 0.3759, 0.4054, 0.7197], ["O", 0.4107, 0.5747, 0.9076], ["O", 0.9538, 0.9427, 0.809], ["O", 0.8667, 0.8991, 0.4824], ["O", 0.8066, 0.6558, 0.6591], ["Ti", 0.2161, 0.0389, 0.6939], ["O", 0.2387, 0.1712, 0.8186], ["O", 0.8819, 0.3301, 0.6435], ["Ti", 0.0211, 0.6788, 0.7891], ["O", 0.3665, 0.9321, 0.4947], ["O", 0.7562, 0.4534, 0.6867], ["O", 0.1241, 0.8749, 0.5418], ["O", 0.1573, 0.3678, 0.783], ["O", 0.3207, 0.9898, 0.7298], ["O", 0.0187, 0.1995, 0.7715], ["O", 0.2276, 0.9284, 0.856], ["O", 0.398, 0.2838, 0.6756], ["O", 0.1296, 0.5528, 0.573], ["Ti", 0.2656, 0.0629, 0.7805], ["O", 0.0473, 0.3238, 0.8558], ["O", 0.0788, 0.724, 0.6768], ["O", 0.2001, 0.7403, 0.6059], ["O", 0.4616, 0.3477, 0.7585], ["O", 0.4839, 0.9107, 0.6875], ["O", 0.8405, 0.7107, 0.8768], ["O", 0.878, 0.385, 0.9888], ["Ti", 0.7742, 0.9556, 0.5245], ["O", 0.0189, 0.3206, 0.5811], ["O", 0.1815, 0.1886, 0.9861], ["O", 0.2088, 0.1509, 0.7348], ["O", 0.7349, 0.8746, 0.8888], ["Ti", 0.596, 0.9818, 0.7143], ["O", 0.5549, 0.1274, 0.7109], ["O", 0.6719, 0.8527, 0.5243], ["O", 0.5822, 0.4273, 0.9192], ["O", 0.6754, 0.4103, 0.798], ["O", 0.8976, 0.4062, 0.7995], ["O", 0.98, 0.3525, 0.7248], ["Ti", 0.2832, 0.9098, 0.5388], ["O", 0.5274, 0.8809, 0.7602], ["Ti", 0.0062, 0.4674, 0.584], ["Ti", 0.3951, 0.85, 0.727], ["O", 0.2433, 0.5716, 0.6685], ["O", 0.0386, 0.0398, 0.9676], ["Ti", 0.9758, 0.4502, 0.847], ["Ti", 0.6157, 0.7385, 0.7647], ["O", 0.3134, 0.5115, 0.7551], ["O", 0.4395, 0.7027, 0.6415], ["O", 0.4474, 0.4984, 0.6885], ["O", 0.2641, 0.1274, 0.6477], ["O", 0.6204, 0.1709, 0.8871], ["O", 0.9873, 0.9071, 0.8953], ["Ti", 0.0665, 0.9289, 0.8434], ["O", 0.2111, 0.4143, 0.9544], ["O", 0.7353, 0.0901, 0.508], ["O", 0.2257, 0.361, 0.7053], ["O", 0.5825, 0.0026, 0.8526], ["O", 0.6292, 0.8221, 0.8159], ["Ti", 0.0185, 0.9786, 0.5675], ["O", 0.7069, 0.984, 0.6775], ["O", 0.3846, 0.3914, 0.4973], ["O", 0.3933, 0.0945, 0.8821], ["Ti", 0.8716, 0.8329, 0.9172], ["O", 0.4669, 0.2941, 0.8517], ["Ti", 0.2046, 0.5098, 0.7909], ["Ti", 0.9849, 0.0699, 0.917], ["Ti", 0.8558, 0.6297, 0.5533], ["O", 0.4703, 0.0984, 0.6234], ["O", 0.6785, 0.6366, 0.803], ["O", 0.2799, 0.7467, 0.5311], ["Ti", 0.2367, 0.5249, 0.6133], ["O", 0.5763, 0.5826, 0.5046], ["Ti", 0.552, 0.57, 0.9253], ["Ti", 0.6913, 0.159, 0.7673], ["O", 0.398, 0.2824, 0.9633], ["O", 0.1172, 0.599, 0.7533], ["O", 0.7312, 0.7585, 0.7321], ["O", 0.2433, 0.3743, 0.6165], ["O", 0.0686, 0.5516, 0.8281], ["Ti", 0.8528, 0.9921, 0.6793], ["O", 0.637, 0.2674, 0.6498], ["O", 0.5077, 0.7296, 0.5605], ["O", 0.2654, 0.4273, 0.8444], ["Ti", 0.8614, 0.73, 0.7029], ["O", 0.9028, 0.0175, 0.7308], ["Ti", 0.3895, 0.7209, 0.5886], ["Ti", 0.7753, 0.5186, 0.8073], ["O", 0.6537, 0.0125, 0.9495], ["Ti", 0.868, 0.5916, 0.9133], ["Ti", 0.9841, 0.219, 0.6303], ["O", 0.3483, 0.5717, 0.5859], ["Ti", 0.1492, 0.8356, 0.648], ["O", 0.9385, 0.7049, 0.9433], ["O", 0.6162, 0.6676, 0.889], ["O", 0.2695, 0.9303, 0.6526], ["O", 0.9494, 0.5132, 0.5292], ["O", 0.2683, 0.0443, 0.5664], ["O", 0.041, 0.5053, 0.6455], ["Ti", 0.8716, 0.5243, 0.6606], ["O", 0.8056, 0.1874, 0.7998], ["O", 0.5781, 0.2037, 0.7993], ["Ti", 0.3698, 0.5346, 0.8563], ["O", 0.7183, 0.645, 0.5755], ["O", 0.8744, 0.5225, 0.6], ["O", 0.8242, 0.5114, 0.8596], ["O", 0.9402, 0.5888, 0.7072], ["O", 0.623, 0.2339, 0.9702], ["Ti", 0.6419, 0.2909, 0.9216], ["Ti", 0.3442, 0.0193, 0.6129], ["O", 0.3716, 0.8822, 0.585], ["Ti", 0.5143, 0.1937, 0.6627], ["O", 0.9735, 0.7192, 0.5638], ["O", 0.9892, 0.2262, 0.9403], ["O", 0.1395, 0.9843, 0.786], ["O", 0.8753, 0.9529, 0.567], ["O", 0.1002, 0.7801, 0.8249], ["Ti", 0.4993, 0.148, 0.8488], ["Ti", 0.9089, 0.3516, 0.9376], ["O", 0.2519, 0.0133, 0.9375], ["O", 0.4829, 0.5007, 0.8261], ["O", 0.7892, 0.6801, 0.506], ["O", 0.4946, 0.6974, 0.731], ["Ti", 0.699, 0.7481, 0.8576], ["O", 0.1157, 0.6526, 0.4982], ["O", 0.0329, 0.1239, 0.5858], ["Ti", 0.4985, 0.9183, 0.8192], ["O", 0.1253, 0.6234, 0.982], ["Ti", 0.2809, 0.7944, 0.8297], ["Ti", 0.5343, 0.3624, 0.8067], ["O", 0.0607, 0.9146, 0.6178], ["O", 0.1658, 0.2539, 0.5146], ["O", 0.8375, 0.0696, 0.9047]]}, "definitions": "The barrier for holes is the channel's valence edge less the insulator's, and that for electrons is the insulator's conduction edge less the channel's. By our own rule, the glass's valence edge passes over one filled level for every 20 anions, which in oxides usually puts it 0.2 to 0.7 eV under the highest, and with nitrogen can put it further. Its conduction edge passes over up to as many empty levels that are spread over fewer than ten atoms.", "run_times": ["r²SCAN and HSE06 on the channel's crystal in our DFT code (8 atoms): 64 s on 16 vCPUs (AMD EPYC).", "melt, quench and vibrations of the glass with PET-MAD, 6 runs (105 atoms): 1,273 to 3,228 s each on 4 vCPUs (AMD EPYC, Intel Xeon).", "r²SCAN relaxation of the glass in our DFT code, 6 runs (105 atoms): 143 to 1,404 s each on 16 vCPUs (AMD EPYC, Intel Xeon).", "levels of the glass in our DFT code, once with HSE06 and twice with dielectric-dependent PBE0, 6 runs (105 atoms): 282 to 732 s each on 16 vCPUs (AMD EPYC).", "melt and quench of the insulator on the channel with PET-MAD, 10 runs (256 atoms): 1,123 to 1,910 s each on 16 vCPUs (AMD EPYC).", "r²SCAN relaxation of the stack in our DFT code, 10 runs (256 atoms): 368 to 821 s each on 16 vCPUs (AMD EPYC, Intel Xeon)."]}